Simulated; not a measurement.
{"series": "In in elemental metals, on the host's site", "what_changes": "the host", "about": "These values are gathered from the members' own records, and the series may have further members that aren't given here. A pair of members is compared in the methods that have both. The methods disagree on it if two put it in opposite orders, each by more than any stated margin, and it's otherwise too close to tell if one is within that margin. Signs are counted likewise. A percentage is null where the mean size is within the margin. Agreement between methods doesn't show that they're right.", "quantities": [{"quantity": "the solution energy from the guest's element, with the replaced atom going to its own pure element, in eV", "methods_and_checks": [{"for": ["V", "fcc Co", "Pd"], "about": "The other methods are single points. These solution energies haven't been checked against measurements."}, {"for": ["Zr", "Hf", "β-W", "Re", "Os"], "about": "Calculated in the DFT code at 0 K, at r²SCAN's structures, which began from a learned potential's search. The other methods are single points. These solution energies haven't been checked against measurements."}], "members": [{"member": "V"}, {"member": "fcc Co"}, {"member": "Zr", "r²SCAN": -0.87, "PBEsol": -0.82, "RPBE": -0.59, "optB86b-vdW": -0.72}, {"member": "Pd"}, {"member": "Hf", "r²SCAN": -0.52, "PBEsol": -0.46, "RPBE": -0.27, "optB86b-vdW": -0.35}, {"member": "β-W", "r²SCAN": 1.9, "PBEsol": 1.82, "RPBE": 2.1, "optB86b-vdW": 1.92}, {"member": "Re", "r²SCAN": 1.54, "PBEsol": 1.66, "RPBE": 1.83, "optB86b-vdW": 1.73}, {"member": "Os", "r²SCAN": 2.06, "PBEsol": 2.15, "RPBE": 2.25, "optB86b-vdW": 2.13}]}, {"quantity": "the migration barrier of the guest and a vacancy as a pair, along the easiest direction, in eV", "methods_and_checks": [{"for": ["V", "fcc Co", "Pd"], "about": "The other methods are single points. In metals, solutes' activation energies by vacancies were on average 6% off the measured ones, and their differences 74%. That misses our mark for the differences."}, {"for": ["Zr", "Hf", "β-W", "Re", "Os"], "about": "Calculated in the DFT code at 0 K, at r²SCAN's structures, which began from a learned potential's search. The other methods are single points. In metals, solutes' activation energies by vacancies were on average 6% off the measured ones, and their differences 74%. That misses our mark for the differences."}], "members": [{"member": "V"}, {"member": "fcc Co"}, {"member": "Zr", "r²SCAN": 0.85, "PBEsol": 0.79, "RPBE": 0.74, "optB86b-vdW": 0.76}, {"member": "Pd"}, {"member": "Hf", "r²SCAN": 1.1, "PBEsol": 0.96, "RPBE": 0.9, "optB86b-vdW": 0.92}, {"member": "β-W", "r²SCAN": 3.38, "PBEsol": 3.26, "RPBE": 3.2, "optB86b-vdW": 3.19}, {"member": "Re", "r²SCAN": 1.91, "PBEsol": 1.95, "RPBE": 1.8, "optB86b-vdW": 1.87}, {"member": "Os", "r²SCAN": 3.33, "PBEsol": 3.38, "RPBE": 3.09, "optB86b-vdW": 3.2}]}, {"quantity": "the activation energy with equilibrium vacancies, in eV", "methods_and_checks": [{"for": ["V", "fcc Co", "Pd"], "about": "The other methods are single points. In metals, solutes' activation energies by vacancies were on average 6% off the measured ones, and their differences 74%. That misses our mark for the differences."}, {"for": ["Zr", "Hf", "β-W", "Re", "Os"], "about": "Calculated in the DFT code at 0 K, at r²SCAN's structures, which began from a learned potential's search. The other methods are single points. In metals, solutes' activation energies by vacancies were on average 6% off the measured ones, and their differences 74%. That misses our mark for the differences."}], "members": [{"member": "V"}, {"member": "fcc Co"}, {"member": "Zr", "r²SCAN": 3.08, "PBEsol": 2.94, "RPBE": 2.73, "optB86b-vdW": 2.88}, {"member": "Pd"}, {"member": "Hf", "r²SCAN": 3.5, "PBEsol": 3.24, "RPBE": 3.05, "optB86b-vdW": 3.15}, {"member": "β-W", "r²SCAN": 6.37, "PBEsol": 6.26, "RPBE": 5.86, "optB86b-vdW": 6.02}, {"member": "Re", "r²SCAN": 4.72, "PBEsol": 4.95, "RPBE": 4.46, "optB86b-vdW": 4.73}, {"member": "Os", "r²SCAN": 5.82, "PBEsol": 6.06, "RPBE": 5.42, "optB86b-vdW": 5.76}]}, {"quantity": "the binding energy of the lowest pair of the guest and a vacancy, positive where they attract, in eV", "methods_and_checks": [{"for": ["V", "fcc Co", "Pd"], "about": "The other methods are single points. In metals, solutes' activation energies by vacancies were on average 6% off the measured ones, and their differences 74%. That misses our mark for the differences."}, {"for": ["Zr", "Hf", "β-W", "Re", "Os"], "about": "Calculated in the DFT code at 0 K, at r²SCAN's structures, which began from a learned potential's search. The other methods are single points. In metals, solutes' activation energies by vacancies were on average 6% off the measured ones, and their differences 74%. That misses our mark for the differences."}], "members": [{"member": "V"}, {"member": "fcc Co"}, {"member": "Zr", "r²SCAN": 0.06, "PBEsol": 0.04, "RPBE": 0.05, "optB86b-vdW": 0.04}, {"member": "Pd"}, {"member": "Hf", "r²SCAN": 0.12, "PBEsol": 0.08, "RPBE": 0.1, "optB86b-vdW": 0.09}, {"member": "β-W", "r²SCAN": 0.78, "PBEsol": 0.75, "RPBE": 0.82, "optB86b-vdW": 0.78}, {"member": "Re", "r²SCAN": 0.44, "PBEsol": 0.49, "RPBE": 0.47, "optB86b-vdW": 0.47}, {"member": "Os", "r²SCAN": 0.78, "PBEsol": 0.79, "RPBE": 0.75, "optB86b-vdW": 0.75}]}]}